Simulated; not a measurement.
{"formula": "TiIrSb", "space_group": "F-43m", "property": "effective masses", "method": {"name": "r²SCAN without spin–orbit coupling or phonons, as the bare bands' conductivity masses, averaged over each edge's carriers at 300 K", "program": "The DFT code and BoltzTraP2 26.3.1", "known_error": "In our tests against HSE06 with spin–orbit coupling, r²SCAN's mean masses were 8% off for the electrons of 12 semiconductors and 13% off for the holes of nine, which were mostly too light."}, "notes": ["The distance to the next band is the least at one k-point, among the states within 0.1 eV of the edge.", "Spin–orbit coupling on its heavy atoms can change the masses markedly.", "Spin–orbit coupling splits a degenerate valence top, and in our tests on nine cubic crystals made the holes' density-of-states mass 1.8 times lighter.", "The remaining notes are on the crystal's structure and ground state.", "With spin–orbit coupling a gap in r²SCAN is usually too narrow, so it needn't be nearer the real one than the gap without."], "caution": "The crystal's structure or ground state is in some doubt; see the notes after the results.", "values": {"electron_mass_mₑ": 0.71, "electron_density_of_states_mass_mₑ": 1.5, "effective_density_of_conduction_states_at_300_K_per_cm3": 4.4e+19, "conduction_bottom_at": "X", "distance_to_the_next_conduction_band_eV": 0.5, "hole_mass_mₑ": 0.92, "hole_density_of_states_mass_mₑ": 3.3, "effective_density_of_valence_states_at_300_K_per_cm3": 1.5e+20, "valence_top_at": "Γ", "distance_to_the_next_valence_band_eV": 0.0}, "structure": {"cell": {"a": 6.137}, "sites": [["Ti", "4a", 0, 0, 0], ["Ir", "4c", 0.25, 0.25, 0.25], ["Sb", "4b", 0.5, 0.5, 0.5]], "relaxed_in": "r²SCAN", "starting_structure": "a calculated one from the Alexandria database"}, "ground_state": {"method": "r²SCAN", "program": "dft", "energy_above_hull_meV_per_atom": 0, "magnetic_order": "none"}, "notes_on_the_results": {"notes": ["Three bands meet at the valence top.", "The remaining notes are on the crystal's structure and ground state.", "Without spin–orbit coupling, a narrow gap in r²SCAN of a compound of Sb, Te, Hg or Tl can be too wide as well as too narrow."]}, "run_times": {"this_property": ["r²SCAN single point with band energies, 7 runs (3 atoms, 6×6×6 k-mesh): from 5 s (bands at 1 k-point) to 11 s (bands at 320 k-points) on 4 vCPUs, summing to 57 s.", "BoltzTraP2, band interpolation and Boltzmann transport (3 atoms, 4 bands, 664 irreducible k-points): 54 s on 4 vCPUs (AMD EPYC).", "Together these used 7.4 vCPU-minutes."]}}